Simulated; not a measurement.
{"formula": "Pt6AlGe", "space_group": "P4/mmm", "property": "optical response and colour of a metal", "method": {"name": "r²SCAN", "program": "dft", "known_error": "In our tests on 21 metals, its reflectance near 633 nm missed the measured one by 4 percentage points in the median, but by 19 to 28 in copper, TiN and AuAl₂, and in an earlier test by 38 in VN."}, "notes": ["The spectrum is that of independent particles, without local fields or spin–orbit coupling. The free electrons' damping isn't calculated, but taken as 0.1 eV. The transitions between bands are smeared by 0.1 eV, and their lifetimes, which would smooth peaks and dips, are left out.", "A reflectance is a flat surface's at normal incidence, and the colour is that of its mirror reflection in daylight. They and ε are means over polarisations. The film is free-standing and has that mean ε, and the sunlight is AM1.5G. The sphere is far smaller than the wavelength, and a value for a range is a mean over photon energy.", "The lowest plasmon is taken as the first energy at which ε₁ rises through zero with an ε₂ under 2, or under 5 if that zero is sharp. The strongest peak of energy loss can lie far higher. Over 8 eV ε₁ often grazes zero, so the plasmon can be many eV wide, and another zero could have counted. Its energy hasn't been tested against measurement."], "structure": {"cell": {"a": 3.903, "c": 7.851}, "sites": [["Pt", "1a", 0, 0, 0], ["Pt", "1b", 0, 0, 0.5], ["Pt", "4i", 0, 0.5, 0.2451], ["Al", "1c", 0.5, 0.5, 0], ["Ge", "1d", 0.5, 0.5, 0.5]], "relaxed_in": "r²SCAN", "starting_structure": "a guess, made by putting other elements into another crystal's structure, and relaxing or resizing it with learned potentials"}, "values": {"unscreened_plasma_energy_of_free_electrons_eV": 3.05, "least_unscreened_plasma_energy_over_polarisations_eV": 2.99, "polarisation_of_plasmon_and_onset": "none, as they are those of the mean ε", "lowest_plasmon_eV": 21.44, "interband_onset_eV": null, "reflectance_percent": {"450 nm": 64, "550 nm": 60, "633 nm": 61, "650 nm": 61}, "permittivity_at_633_nm": {"ε1": 12, "ε2": 41}, "interband_ε2": {"0.5 eV": 11, "0.75 eV": 15, "1 eV": 18, "1.25 eV": 28, "1.5 eV": 32, "2 eV": 40, "3 eV": 21, "5 eV": 6.7}, "colour_CIELAB": {"L*": 82, "a*": 2, "b*": -3, "C*": 3}, "sunlight_absorbed_by_an_opaque_piece_percent": 42, "daylight_through_a_10_nm_film_percent": 11, "width_of_hyperbolic_range_eV": 0.0, "absorption_of_a_small_sphere_in_water_um2_per_um3": {"400 to 700 nm": 8.2, "700 to 1350 nm": 2.1}, "mean_interband_ε2_from_800_to_2500_nm": 21}, "ground_state": {"method": "r²SCAN", "program": "dft", "energy_above_hull_meV_per_atom": 40, "magnetic_order": "none"}, "notes_on_the_results": {"notes": ["The free electrons' plasma energy is 3.05 eV (3.1 across c and 3.0 along c). The mean ε₁ first rises through zero at 0.49 eV, but with an ε₂ of 18 that is too damped to count as a plasmon. The lowest zero that is sharp, or has little loss, is the plasmon at 21.44 eV.", "Up to 8 eV, the mean ε₂ of the transitions between bands has local peaks of 42 at 1.9 eV and 8.1 at 7.0 eV. It is already over 1 at 0.3 eV, the lowest energy that is looked at, so no onset is given. A clear window, in which it stays under 1 just above the plasmon, is looked for only where the plasmon lies under 5 eV.", "The absorption of a small sphere of it in water has no strong, clear peak between 0.5 and 5 eV, but rises to 71 μm² per μm³ by 5 eV. The sphere's plasmon needs ε₁ near −3.5 and a small ε₂.", "From 5.84 eV to 6.06 eV, ε₁ is negative for one polarisation and positive for another, and that is the widest of several such stretches. But to count as hyperbolic it has to be larger in size than ε₂ in both, and no such range is 0.05 eV wide. Within that stretch it comes nearest at 5.96 eV, where ε is −0.27 + 6.7i across c and 0.38 + 6.2i along c.", "The remaining notes are on the crystal's structure and ground state.", "Another structure of this formula, one built by analogy with a form of Pt₆GaGe, in space group I-42m, lies 30 meV per atom below the crystal."]}, "run_times": {"this_property": ["r²SCAN single point with independent-particle optics (8 atoms, 486 k-points, 131 bands, k·p interpolation between the k-points): 2.3 min on 4 vCPUs (Intel Xeon)."]}}